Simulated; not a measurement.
{"reaction": "AlMe2(NEt2) → AlHMe2 + EtN=CHMe", "what": "β-Hydride elimination from NEt2 in (diethylamido)dimethylaluminium, in the gas", "ligands": {"Me": "methyl", "NEt2": "diethylamido"}, "about": "Each species is calculated as one uncharged molecule in vacuum, in its lowest form found, whatever its form in a real solid, liquid or vapour. Molecules are chosen to fill series, and some have never been made.", "series": ["β-Hydride elimination from NEt2 in MMe2(NEt2), in the gas", "β-Hydride elimination from X in AlMe2X, in the gas", "β-Hydride elimination from NEt2 in Al(NEt2)Z2, in the gas"], "method": {"program": "Our DFT code, in Gaussian basis sets, with all electrons and scalar relativity (X2C).", "structures": "Shapes, conformers and spins were searched with the learned potential OrbMol-v2. The lowest few of each spin were then relaxed in PBE0-D3(BJ), which also gave the harmonic vibrations. That used x2c-TZVPPall on C and H, and the energies' basis on other atoms.", "energies": "Single points on those structures, each with a search for lower electronic states, in x2c-TZVPPall (quadruple zeta from K on) with added diffuse functions, and with no counterpoise correction. Open shells are unrestricted, and so is a singlet where that lowers it. Each species has the spin that is lowest in ωB97M-V, which is the main method. ωB97M(2) is a double hybrid.", "CCSD(T)": "On restricted Hartree–Fock orbitals, in x2c-TZVPPall, plus MP2's change on going to x2c-QZVPPall with added diffuse functions. Hf to Hg instead have cc-pwCVTZ-PP and cc-pwCVQZ-PP, with core potentials. The valence is correlated, with any shells just under it, and the rest is frozen. It isn't extrapolated to a complete basis.", "ωB97M-V in PySCF": "A repeat in a second code, PySCF, on the same structures, in def2-TZVPPD, which has core potentials beyond Kr and otherwise no relativity.", "thermal_terms": "An ideal gas at 1 bar, of rigid rotors with PBE0-D3(BJ)'s unscaled harmonic vibrations. The entropy of modes under about 100 cm⁻¹ is damped by Grimme's formula. Only one conformer counts, so entropies and free energies of floppy molecules are rough. All the methods share these terms, and the spin–orbit shift.", "charges_and_bond_orders": "Intrinsic charges and spin populations come from our DFT code's own form of intrinsic atomic orbitals, and bond orders are Wiberg–Mayer indices in similar orbitals.", "spin_orbit_coupling": "Only degenerate radicals' first-order lowering is counted, from their PBE0 orbitals, or for a free atom from our DFT code's built-in PBE atom."}, "check_against_measurements": "This kind of step is unchecked, as the check had no such case. On 16 measured enthalpies of reductive elimination (of H2, CH4, SiH4 or a halogen, mostly from groups 13 and 14), ωB97M-V is off by a mean of 11 kJ/mol (3.7%), and passes the marks that were set beforehand.", "check_of_the_search": "Of 139 random reactions that were searched again, with 2.5 times the effort and other random starts, 0 of 263 species and 2 of 32 saddles came out over 4 kJ/mol lower. The largest fall in a barrier was 41 kJ/mol (13%). The reaction enthalpies moved by a mean of 0.1 kJ/mol (0.04%). That leaves out 1 whose repeat hadn't ended.", "products_less_reactants": {"enthalpy_at_298_K_kJ_per_mol": {"ωB97M-V": 165.5, "PBE0-D3(BJ)": 171.1, "r²SCAN-D4": 166.6, "ωB97M(2)": 165.0, "CCSD(T)": 165.9, "ωB97M-V in PySCF": 166.1}, "agreement": "The 6 values agree on its sign. They span 6 kJ/mol, or 4% of ωB97M-V's.", "its_parts_kJ_per_mol": {"ωB97M-V electronic energy": 185.9, "spin–orbit shift": 0.0, "PBE0-D3(BJ) zero-point energy": -22.1, "heating to 298 K": 1.7}, "PBE0-D3(BJ)_entropy_at_298_K_J_per_mol_K": 183, "ωB97M-V_Gibbs_energy_at_1_bar_kJ_per_mol": {"298 K": 111, "500 K": 72, "700 K": 32}, "D3(BJ)_dispersion's_part_of_PBE0's_value_kJ_per_mol": 16.2}, "barrier": {"path": "One step, in the reactant's spin, in which a hydrogen moves from the ligand's β carbon to the centre, through a four-membered ring. No other mechanism was searched, and one may be faster.", "search": "It's the lowest found in 24 tries with the learned potential OrbMol-v2, refined in PBE0-D3(BJ). Only the potential's own saddle, which lies close by, was followed downhill to both sides.", "check_against_measurements": "This reaction counts as unchecked, as the check had too few cases like it. A check on 9 measured activation energies (of β-hydride elimination from alkyls of B, Al and Ga, and of the decay of SiH4, Si2H6 and GeH4) missed its marks, as only 5 gave a saddle in PBE0. With ωB97M-V added for such saddles, 9 of the same cases give one, and ωB97M-V is off by a mean of 10 kJ/mol (6.3%), and most on Si2H6, whose saddle lies under its products. Its changes between like molecules are 83% off, and too few are clear for a verdict.", "notes": ["In enthalpy the saddle lies below the separate products, so parting those takes more than this barrier."], "from_the_separate_reactants_to_the_saddle_without_tunnelling": {"enthalpy_at_298_K_kJ_per_mol": {"ωB97M-V": 141.0, "PBE0-D3(BJ)": 133.6, "r²SCAN-D4": 121.6, "ωB97M(2)": 144.7, "CCSD(T)": 144.8, "ωB97M-V in PySCF": 140.9}, "agreement": "The 6 values agree on its sign. They span 23 kJ/mol, or 16% of ωB97M-V's.", "its_parts_kJ_per_mol": {"ωB97M-V electronic energy": 156.5, "spin–orbit shift": 0.0, "PBE0-D3(BJ) zero-point energy": -13.3, "heating to 298 K": -2.2}, "PBE0-D3(BJ)_entropy_at_298_K_J_per_mol_K": -13, "ωB97M-V_Gibbs_energy_at_1_bar_kJ_per_mol": {"298 K": 145, "500 K": 145, "700 K": 145}, "D3(BJ)_dispersion's_part_of_PBE0's_value_kJ_per_mol": -1.9}, "saddle_in_PBE0-D3(BJ)": {"imaginary_wavenumber_cm⁻¹": 534, "breaking": [{"bond": "C–H", "length_Å": 1.789, "order": 0.25}, {"bond": "Al–N", "length_Å": 1.982, "order": 0.46}], "forming": [{"bond": "Al–H", "length_Å": 1.714, "order": 0.52}], "moving_hydrogen's_intrinsic_charge_e": -0.21, "centre's_intrinsic_charge_e": 1.01, "atoms_Å": "Al 0.000 0.000 0.000; C 1.589 -0.555 1.011; H 2.226 0.277 1.318; H 2.202 -1.221 0.397; H 1.312 -1.114 1.910; C -1.397 -1.230 -0.606; H -1.859 -1.740 0.245; H -2.200 -0.725 -1.151; H -0.996 -2.004 -1.267; C -0.270 1.689 3.175; C 0.006 2.332 1.835; N -0.748 1.658 0.788; C -0.667 2.138 -0.444; C -0.072 3.451 -0.824; H 0.048 0.645 3.177; H -1.337 1.718 3.400; H 0.267 2.208 3.970; H -0.284 3.388 1.866; H 1.086 2.312 1.630; H -1.410 1.747 -1.138; H 0.495 1.051 -1.261; H 0.047 3.520 -1.903; H -0.756 4.243 -0.501; H 0.890 3.621 -0.345"}}, "rates": {"method": "Transition-state theory for this one path, with no tunnelling or recrossing. It's capped where the step or its reverse would outrun the collisions of hard spheres 5 Å across. It's the forward rate alone, in the high-pressure limit, so a small molecule at a reactor's pressure can be far slower, and a surface far faster. The rates aren't checked against measurements, and an error of 10 kJ/mol changes one 8-fold at 300 °C. The methods share their entropies, whose error can be tenfold too, and isn't in the spread.", "200 °C": {"log10_of_the_rate_per_s": {"ωB97M-V": -3.0, "PBE0-D3(BJ)": -2.2, "r²SCAN-D4": -0.9, "ωB97M(2)": -3.4, "CCSD(T)": -3.4}, "spread_across_methods_in_powers_of_ten": 2.6, "in_ωB97M-V": {"set_by": "the saddle", "ΔH_kJ_per_mol": 141, "log10_of_the_prefactor_of_exp(−ΔH/RT)_per_s": 12.5}}, "300 °C": {"log10_of_the_rate_per_s": {"ωB97M-V": -0.1, "PBE0-D3(BJ)": 0.5, "r²SCAN-D4": 1.6, "ωB97M(2)": -0.5, "CCSD(T)": -0.5}, "spread_across_methods_in_powers_of_ten": 2.1, "in_ωB97M-V": {"set_by": "the saddle", "ΔH_kJ_per_mol": 141, "log10_of_the_prefactor_of_exp(−ΔH/RT)_per_s": 12.7}}, "400 °C": {"log10_of_the_rate_per_s": {"ωB97M-V": 1.9, "PBE0-D3(BJ)": 2.5, "r²SCAN-D4": 3.4, "ωB97M(2)": 1.6, "CCSD(T)": 1.6}, "spread_across_methods_in_powers_of_ten": 1.8, "in_ωB97M-V": {"set_by": "the saddle", "ΔH_kJ_per_mol": 140, "log10_of_the_prefactor_of_exp(−ΔH/RT)_per_s": 12.8}}}, "species": [{"species": "AlMe2(NEt2)", "name": "(diethylamido)dimethylaluminium", "formula": "C6H16AlN", "spin": "singlet", "starts_relaxed": {"by the learned potential": 32, "by DFT, until clearly higher": 3}, "in_PBE0-D3(BJ)": {"bonds_to_the_centre": [{"ligand": "Me", "count": 2, "distances_Å": {"Al–C": 1.956}, "bond_order": 0.83, "relaxed_force_constant_N_per_m": 228, "ligand's_intrinsic_charge_e": -0.38}, {"ligand": "NEt2", "count": 1, "distances_Å": {"Al–N": 1.782}, "bond_order": 0.93, "relaxed_force_constant_N_per_m": 368, "ligand's_intrinsic_charge_e": -0.36}], "angles_degrees": {"C–Al–C": [125], "C–Al–N": [118]}, "centre's_charge_e": {"intrinsic": 1.13, "Bader": 2.33}, "dipole_moment_D": 0.31, "highest_filled_level_eV": -6.12, "orbital_gap_eV": 5.76, "zero_point_energy_kJ_per_mol": 551.7, "entropy_at_298_K_J_per_mol_K": 464, "strongest_harmonic_infrared_bands_[cm⁻¹,km/mol]": [[711, 105], [747, 129], [1216, 151], [3006, 91], [3121, 174]], "atoms_Å": "Al 0.000 0.000 0.000; C -1.043 -1.108 1.229; H -1.715 -1.789 0.698; H -1.650 -0.505 1.907; H -0.390 -1.732 1.848; C 0.197 1.941 0.147; H -0.196 2.322 1.093; H 1.243 2.251 0.074; H -0.340 2.456 -0.656; C 3.147 -0.262 -2.084; C 1.650 -0.104 -2.311; N 0.832 -0.816 -1.348; C 0.744 -2.245 -1.573; C -0.196 -2.635 -2.705; H 3.427 0.133 -1.105; H 3.452 -1.309 -2.122; H 3.716 0.276 -2.847; H 1.399 0.960 -2.266; H 1.404 -0.422 -3.332; H 0.399 -2.724 -0.651; H 1.739 -2.664 -1.768; H 0.106 -2.184 -3.652; H -0.209 -3.719 -2.845; H -1.214 -2.305 -2.487"}}, {"species": "AlHMe2", "name": "hydridodimethylaluminium (DMAH)", "formula": "C2H7Al", "spin": "singlet", "starts_relaxed": {"by the learned potential": 16, "by DFT, until clearly higher": 1}, "in_PBE0-D3(BJ)": {"bonds_to_the_centre": [{"ligand": "H", "count": 1, "distances_Å": {"Al–H": 1.593}, "bond_order": 0.9, "relaxed_force_constant_N_per_m": 203, "ligand's_intrinsic_charge_e": -0.25}, {"ligand": "Me", "count": 2, "distances_Å": {"Al–C": 1.953}, "bond_order": 0.84, "relaxed_force_constant_N_per_m": 229, "ligand's_intrinsic_charge_e": -0.39}], "angles_degrees": {"C–Al–C": [121], "C–Al–H": [119, 120]}, "centre's_charge_e": {"intrinsic": 1.03, "Bader": 2.27}, "dipole_moment_D": 0.67, "highest_filled_level_eV": -7.76, "orbital_gap_eV": 6.87, "zero_point_energy_kJ_per_mol": 201.6, "entropy_at_298_K_J_per_mol_K": 316, "strongest_harmonic_infrared_bands_[cm⁻¹,km/mol]": [[710, 130], [740, 80], [776, 264], [1216, 54], [1884, 245]], "atoms_Å": "Al 0.000 0.000 0.000; H -1.112 -0.915 -0.681; C -0.494 1.126 1.518; H -1.527 1.475 1.458; H 0.158 1.996 1.629; H -0.413 0.551 2.447; C 1.837 -0.031 -0.665; H 2.546 -0.225 0.146; H 2.001 -0.779 -1.443; H 2.112 0.944 -1.080"}}, {"species": "EtN=CHMe", "name": "N-ethylethanimine", "formula": "C4H9N", "smiles": "CC=NCC", "spin": "singlet"}], "run_times": ["search over shapes, conformers and spins, with the learned potential OrbMol-v2, 3 runs (10 to 24 atoms): 14 to 209 s each on 4 vCPUs (AMD EPYC).", "PBE0-D3(BJ) relaxations and vibrations, in our DFT code (24 atoms): 151 s on 8 vCPUs (AMD EPYC).", "single points in four functionals, with PBE0's charges and bond orders, in our DFT code, 2 runs (24 atoms): 91 to 119 s each on 8 vCPUs (AMD EPYC).", "PBE0-D3(BJ) relaxations and vibrations, in our DFT code, 2 runs (10 to 14 atoms): 19 to 23 s each on 4 vCPUs (AMD EPYC).", "single points in four functionals, with PBE0's charges and bond orders, in our DFT code, 2 runs (10 to 14 atoms): 32 to 47 s each on 4 vCPUs (AMD EPYC).", "CCSD(T) in a triple-zeta basis, and MP2 in a quadruple-zeta one, in our DFT code, 2 runs (24 atoms): 264 to 335 s each on 32 vCPUs (AMD EPYC).", "CCSD(T) in a triple-zeta basis, and MP2 in a quadruple-zeta one, in our DFT code (10 atoms): 8 s on 8 vCPUs (AMD EPYC).", "CCSD(T) in a triple-zeta basis, and MP2 in a quadruple-zeta one, in our DFT code (14 atoms): 19 s on 16 vCPUs (AMD EPYC).", "search for the saddle point, with the learned potential OrbMol-v2 (24 atoms): 691 s on 4 vCPUs (AMD EPYC).", "PBE0-D3(BJ) saddle search and vibrations, in our DFT code (24 atoms): 118 s on 8 vCPUs (AMD EPYC)."]}